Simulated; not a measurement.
{"formula": "Nd5Si3C", "space_group": "P6_3/mcm", "property": "Bader charges", "method": {"name": "r²SCAN, with Bader's analysis of the density", "program": "our DFT code", "known_error": "In our tests on ten compounds of lanthanides with 4f in the core, our DFT code's charge on the lanthanide was 0.03 to 0.08 e higher than VASP's, and no other element's differed by more."}, "notes": ["Sites are numbered by element in the order of the structure's list, and are given only where an element's atoms differ by 0.05 e or more.", "A Bader charge is not an oxidation state: in a salt it's usually smaller, and in an alloy it also counts how the atoms share the space.", "Our own script averages the atoms' charges, and gives any maximum of the density on a bond between two like atoms of a non-metal or metalloid to those atoms.", "Electrons between the atoms, as in an electride, count as an atom's unless the density has a maximum there.", "The remaining notes are on the crystal's structure and ground state.", "Nd is calculated as trivalent, with its 4f electrons held in the core, so their moment and levels are left out. Its PAW file is pslibrary's, regenerated with an added f projector that was set by agreement with VASP."], "structure": {"cell": {"a": 8.779, "c": 6.798}, "sites": [["Nd", "4d", "1/3", "2/3", 0], ["Nd", "6g", 0.2227, 0, 0.25], ["Si", "6g", 0.5875, 0, 0.25], ["C", "2b", 0, 0, 0]], "relaxed_in": "r²SCAN", "starting_structure": "a calculated one from the Materials Project"}, "values": {"mean_charges_e": {"Nd": 1.47, "Si": -1.8, "C": -1.92}, "charges_of_unlike_sites_e": {"Nd1": 1.38, "Nd2": 1.53}, "mean_basin_volumes_Å3": {"Nd": 21.5, "Si": 33.8, "C": 18.0}}, "ground_state": {"method": "r²SCAN", "program": "our DFT code", "energy_above_hull_meV_per_atom": 90, "magnetic_order_without_4f_moments": "none"}, "run_times": {"this_property": ["Our DFT code, r²SCAN single point with Bader charges (18 atoms, 288 k-points): 13 s on 16 vCPUs (AMD EPYC)."]}}